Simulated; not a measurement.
{"formula": "P2N6H10S", "space_group": "P2_1/c", "property": "point defect", "of": {"defect": "interstitial H"}, "method": {"name": "r²SCAN+rVV10 supercell at one k-point, searched from several starting structures in PBEsol, corrected for its size, and set against HSE06's band edges", "program": "VASP 6.6.1, with our DFT code for the band edges and the permittivity, and pydefect 0.10.1 for the correction", "known_error": "Hydrogen's levels were 0.07 eV from measured ones on average in eight semiconductors, though in wide gaps it came out deep where a shallow state is also seen; formation energies were 0.5 eV off for Schottky and Frenkel pairs, nearly all in halides, and a like calculation of neutral oxygen vacancies was 0.8 eV off."}, "notes": ["At a charge of −1 this H may instead take a proton from one of the host's N–H bonds and form H₂, as it did in several other hosts in our runs in r²SCAN. The search can miss that form, and it may well be the lower one here. The energy at −1 would then be too high, and so would the level at which that charge sets in, perhaps by about 5% of the band gap.", "Charges from +1 to −1 were calculated, in a supercell of 152 atoms whose images lie 11.7 Å apart. There, at one mean-value k-point, away from Γ, VASP relaxed twelve defect structures with PBEsol, and then, with r²SCAN+rVV10, the best at each charge that the defect held. A relaxation stops, often at its first step in the second functional, once it is predicted to gain under 4 meV more in the first or 8 meV in the second, and that gain is counted. One that runs out of steps may have up to 50 meV left. The size correction (after Kumagai and Oba) uses a static permittivity of 4.4 to 6.3 by axis.", "Only its likeliest places were calculated, so a lower one may have been missed. Only the nearest neighbours are listed, so longer bonds may be left out. HSE06 often makes so wide a gap too narrow, by a few tenths of an eV or, in the widest, by over 2 eV, so levels may lie further from one edge or both than is given, and one just inside the true gap may be missed. The edges' error also passes into the formation energies of charged states, and of those with a shallow or localised carrier.", "The remaining notes are on the crystal's structure and ground state.", "In a crystal of molecules, the gap in r²SCAN+rVV10 was typically 35 to 45% narrower than by G₀W₀ in our tests."], "structure": {"cell": {"a": 9.954, "b": 7.555, "c": 9.862, "beta": 107.38}, "sites": [["P", "4e", 0.1345, 0.0851, 0.2152], ["P", "4e", 0.3074, 0.6985, 0.6583], ["N", "4e", 0.0125, 0.5631, 0.2424], ["N", "4e", 0.0803, 0.2203, 0.0761], ["N", "4e", 0.1689, 0.6159, 0.6813], ["N", "4e", 0.2995, 0.5895, 0.1267], ["N", "4e", 0.339, 0.6026, 0.523], ["N", "4e", 0.4389, 0.6881, 0.8076], ["H", "4e", -0.0053, 0.1758, -0.0031], ["H", "4e", 0.0186, 0.0389, 0.6769], ["H", "4e", 0.0581, 0.6766, 0.2208], ["H", "4e", 0.1569, 0.242, 0.5329], ["H", "4e", 0.2691, 0.542, 0.0261], ["H", "4e", 0.263, 0.5242, 0.4601], ["H", "4e", 0.2971, 0.4998, 0.2027], ["H", "4e", 0.3993, 0.6631, 0.4693], ["H", "4e", 0.4516, 0.5649, 0.8517], ["H", "4e", 0.4687, 0.2347, 0.7032], ["S", "4e", 0.2975, 0.2078, 0.3538]], "relaxed_in": "r²SCAN+rVV10", "starting_structure": "a calculated one from the Materials Project"}, "values": {"host_band_gap_eV": 5.65, "stable_charges": [1, -1], "transition_levels": [{"charges": "+1/-1", "above_valence_band_eV": 3.14, "below_conduction_band_eV": 2.51}], "formation_energy_with_fermi_level_at_valence_band_top_eV": {"+1": -1.57, "0": 2.24, "-1": 4.71}, "formation_energy_with_fermi_level_in_mid_gap_eV": 1.26, "growth_for_these_energies": {"chemical_potentials_from_elements_at_0_K_eV": {"H": -0.15}, "in_equilibrium_with": ["elemental P", "solid P₃N₉H₁₂ from the Materials Project", "solid PN₃H₆S from the Materials Project", "solid (NH₄)₂S from OQMD"]}}, "ground_state": {"method": "r²SCAN+rVV10", "program": "our DFT code", "energy_above_hull_meV_per_atom": 0, "magnetic_order": "none"}, "notes_on_the_results": {"notes": ["Aligned by the mean electrostatic potential, HSE06's valence-band top lies 0.50 eV below r²SCAN+rVV10's, and its conduction-band bottom 0.39 eV above r²SCAN+rVV10's, whose gap is 4.76 eV with the supercell's settings. Unless it is said below, a deep level stays put while those edges move, so its depth changes by that edge's shift.", "The level (+1/−1) takes more than one electron at once (negative U), and there the charge 0 lies 0.67 eV higher.", "At a charge of +1, it has 1 N at 1.04 Å. At a charge of −1, it has 1 P at 1.48 Å.", "By these energies the crystal can't form from H₂ and N₂ at 1000 K and 1 bar (−0.71 eV for H and −1.03 eV for N), so the growth that needs the least of those gases is taken, whether or not it is the best. From H₂ gas at 1000 K and 1 bar, whatever else that would form, H⁺ costs −1.01 eV with the Fermi level at the valence-band top.", "Steam and hydrogen's other gaseous compounds are counted only as solids at 0 K, so in a crystal that hydrogen reduces easily the true formation energy is higher. With the Fermi level less than 1.57 eV above the valence-band top, or less than 0.94 eV below the conduction-band bottom, its energy is below zero, so it would form until it had pushed the Fermi level back."]}, "run_times": {"this_property": ["Our DFT code, r²SCAN single point, 2 runs (76 atoms): 9 s (18 k-points) and 29 s (60 k-points) on 16 vCPUs (Intel Xeon).", "Our DFT code, r²SCAN single point with band energies, 3 runs (76 atoms): from 8 s (18 k-points, bands at 5 k-points) to 42 s (18 k-points, bands at 68 k-points) on 16 vCPUs, summing to 73 s.", "Our DFT code, HSE06 single point (76 atoms, 8 k-points): 89 s on 32 vCPUs (Intel Xeon).", "Our DFT code, r²SCAN DFPT Γ-point phonons, permittivity and Born charges with their ground state (76 atoms, 18 k-points, further k-points of its own for the field's response): 4.8 min on 16 vCPUs (Intel Xeon).", "pydefect, finite-size charge corrections, 19 runs: 2 to 4 s each on 4 vCPUs, summing to 40 s.", "Its runs, timed or not, include those on the perfect crystal, and any on an element, but not those behind its hull of competing phases."]}}